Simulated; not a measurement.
{"formula": "Na2BaS2", "space_group": "P-3m1", "property": "electric field gradients and quadrupole couplings", "method": {"name": "r²SCAN+rVV10", "program": "dft", "known_error": "In our tests on 74 crystals, 83 quadrupole couplings of various elements lay typically 10% from the measured ones, and within 25% four times in five, though small ones can be far off."}, "notes": ["The gradients are for atoms at rest. Vzz is the tensor's principal value of largest size. A coupling is the size of eQVzz/h, for the isotope's tabulated quadrupole moment Q (Stone, IAEA, INDC(NDS)-0833, 2021).", "The remaining notes are on the crystal's structure and ground state.", "The gap in r²SCAN+rVV10 is typically 20 to 30% too narrow, by our tests."], "values": {"sites": {"Na": {"Vzz_1e21_V_per_m2": 0.084, "asymmetry": 0.0, "Vzz_axis": "along c (towards a neighbouring S)", "isotope": "23Na", "quadrupole_coupling_size_MHz": 0.212, "highest_NQR_line_MHz": 0.106}, "Ba": {"Vzz_1e21_V_per_m2": 0.77, "asymmetry": 0.0, "isotope": "137Ba", "quadrupole_coupling_size_MHz": 4.4, "highest_NQR_line_MHz": 2.2}, "S": {"Vzz_1e21_V_per_m2": 0.167, "asymmetry": 0.0, "isotope": "33S", "quadrupole_coupling_size_MHz": 0.28, "highest_NQR_line_MHz": 0.14}}}, "structure": {"cell": {"a": 4.553, "c": 7.428}, "sites": [["Na", "2d", "1/3", "2/3", 0.3759], ["Ba", "1a", 0, 0, 0], ["S", "2d", "1/3", "2/3", 0.7551]], "relaxed_in": "r²SCAN+rVV10", "starting_structure": "a calculated one from the Open Quantum Materials Database"}, "ground_state": {"method": "r²SCAN+rVV10", "program": "dft", "energy_above_hull_meV_per_atom": 6, "magnetic_order": "none"}, "run_times": {"this_property": ["r²SCAN+rVV10 single point with electric field gradients (5 atoms, 320 k-points): 8 s on 4 vCPUs (AMD EPYC)."]}}